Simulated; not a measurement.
{"series": "Ions by the loss of X from AsFX, in the gas", "what_changes": "the ligand X", "about": "These values are gathered from the members' own records, and the series may have further members that aren't given here. A pair of members is compared in the methods that have both. The methods disagree on it if two put it in opposite orders, each by more than any stated margin, and it's otherwise too close to tell if one is within that margin. Signs are counted likewise. A percentage is null where the mean size is within the margin. Agreement between methods doesn't show that they're right.", "quantities": [{"quantity": "the threshold at 0 K of dissociative attachment, with the electron on what is lost, in eV", "methods_and_checks": ["A threshold is the least energy that an electron has to bring for the parts at rest, with no barrier or resonance calculated, and a negative one means that the step gives out energy. Single points in PySCF, in a triple-zeta basis with diffuse functions (quadruple zeta for CCSD(T)), on ωB97X-D3(BJ) structures, with a shared spin–orbit shift and, unless the value is vertical, zero-point energy. A member may never have been made. Each ion has the lowest form that any start reached. Other isomers weren't searched for, and may lie lower. Thresholds of attachment aren't checked against measurements."], "members": [{"member": "e⁻ + AsHF → AsF + H⁻ (X = H)", "ωB97M-V": 2.02, "PBE0-D3(BJ)": 2.14, "r²SCAN-D4": 2.1, "B2GP-PLYP-D3(BJ)": 2.19, "CCSD(T)": 2.04}, {"member": "e⁻ + AsF2 → AsF + F⁻ (X = F)", "ωB97M-V": 1.25, "PBE0-D3(BJ)": 1.26, "r²SCAN-D4": 1.31, "B2GP-PLYP-D3(BJ)": 1.17, "CCSD(T)": 1.2}, {"member": "e⁻ + AsFCl → AsF + Cl⁻ (X = Cl)", "ωB97M-V": -0.26, "PBE0-D3(BJ)": -0.17, "r²SCAN-D4": -0.17, "B2GP-PLYP-D3(BJ)": -0.27, "CCSD(T)": -0.31}, {"member": "e⁻ + AsFBr → AsF + Br⁻ (X = Br)", "ωB97M-V": -0.56, "PBE0-D3(BJ)": -0.45, "r²SCAN-D4": -0.45, "B2GP-PLYP-D3(BJ)": -0.54, "CCSD(T)": -0.63}], "agreement": {"margin": 0.05, "all methods": {"on_each_member's_sign": {"agree": 4, "disagree": 0}, "on_each_pair's_order": {"agree": 6, "disagree": 0}}, "PBE0-D3(BJ) against ωB97M-V": {"on_each_member's_sign": {"agree": 4, "disagree": 0}, "on_each_pair's_order": {"agree": 6, "disagree": 0}, "mean_difference": 0.0825, "mean_absolute_difference_as_percent_of_the_mean_size": 8.1, "mean_absolute_difference_in_changes_between_members_as_percent_of_their_mean_size": 3.8}, "r²SCAN-D4 against ωB97M-V": {"on_each_member's_sign": {"agree": 4, "disagree": 0}, "on_each_pair's_order": {"agree": 6, "disagree": 0}, "mean_difference": 0.085, "mean_absolute_difference_as_percent_of_the_mean_size": 8.3, "mean_absolute_difference_in_changes_between_members_as_percent_of_their_mean_size": 1.7}, "B2GP-PLYP-D3(BJ) against ωB97M-V": {"on_each_member's_sign": {"agree": 4, "disagree": 0}, "on_each_pair's_order": {"agree": 6, "disagree": 0}, "mean_difference": 0.025, "mean_absolute_difference_as_percent_of_the_mean_size": 6.8, "mean_absolute_difference_in_changes_between_members_as_percent_of_their_mean_size": 8.4}, "CCSD(T) against ωB97M-V": {"on_each_member's_sign": {"agree": 4, "disagree": 0}, "on_each_pair's_order": {"agree": 6, "disagree": 0}, "mean_difference": -0.0375, "mean_absolute_difference_as_percent_of_the_mean_size": 4.6, "mean_absolute_difference_in_changes_between_members_as_percent_of_their_mean_size": 2.9}}}, {"quantity": "the threshold at 0 K of dissociative ionisation, in eV", "methods_and_checks": ["A threshold is the least energy that an electron has to bring for the parts at rest, with no barrier or resonance calculated, and a negative one means that the step gives out energy. Single points in PySCF, in a triple-zeta basis with diffuse functions (quadruple zeta for CCSD(T)), on ωB97X-D3(BJ) structures, with a shared spin–orbit shift and, unless the value is vertical, zero-point energy. A member may never have been made. Each ion has the lowest form that any start reached. Other isomers weren't searched for, and may lie lower. The check that follows covers only the members that are marked as within it. On 16 measured thresholds of dissociative ionisation (of halomethanes, three hydrides and three carbonyls), ωB97M-V is off by a mean of 0.25 eV (2.1%), which passes the limit of 3% that was set beforehand, as do its trends."], "members": [{"member": "e⁻ + AsHF → AsF⁺ + H + 2 e⁻ (X = H)", "ωB97M-V": 12.02, "PBE0-D3(BJ)": 12.12, "r²SCAN-D4": 12.25, "B2GP-PLYP-D3(BJ)": 11.99, "CCSD(T)": 12.09}, {"member": "e⁻ + AsF2 → AsF⁺ + F + 2 e⁻ (X = F)", "ωB97M-V": 13.81, "PBE0-D3(BJ)": 13.88, "r²SCAN-D4": 14.07, "B2GP-PLYP-D3(BJ)": 13.82, "CCSD(T)": 13.87}, {"member": "e⁻ + AsFCl → AsF⁺ + Cl + 2 e⁻ (X = Cl)", "ωB97M-V": 12.56, "PBE0-D3(BJ)": 12.75, "r²SCAN-D4": 12.87, "B2GP-PLYP-D3(BJ)": 12.53, "CCSD(T)": 12.53}, {"member": "e⁻ + AsFBr → AsF⁺ + Br + 2 e⁻ (X = Br)", "ωB97M-V": 11.9, "PBE0-D3(BJ)": 12.21, "r²SCAN-D4": 12.34, "B2GP-PLYP-D3(BJ)": 11.98, "CCSD(T)": 11.96}], "agreement": {"margin": 0.05, "all methods": {"on_each_member's_sign": {"agree": 4, "disagree": 0}, "on_each_pair's_order": {"agree": 5, "disagree": 1}}, "PBE0-D3(BJ) against ωB97M-V": {"on_each_member's_sign": {"agree": 4, "disagree": 0}, "on_each_pair's_order": {"agree": 5, "disagree": 1}, "mean_difference": 0.167, "mean_absolute_difference_as_percent_of_the_mean_size": 1.3, "mean_absolute_difference_in_changes_between_members_as_percent_of_their_mean_size": 12.9}, "r²SCAN-D4 against ωB97M-V": {"on_each_member's_sign": {"agree": 4, "disagree": 0}, "on_each_pair's_order": {"agree": 5, "disagree": 1}, "mean_difference": 0.31, "mean_absolute_difference_as_percent_of_the_mean_size": 2.5, "mean_absolute_difference_in_changes_between_members_as_percent_of_their_mean_size": 10.8}, "B2GP-PLYP-D3(BJ) against ωB97M-V": {"on_each_member's_sign": {"agree": 4, "disagree": 0}, "on_each_pair's_order": {"agree": 5, "disagree": 0, "too_close_to_tell": 1}, "mean_difference": 0.0075, "mean_absolute_difference_as_percent_of_the_mean_size": 0.3, "mean_absolute_difference_in_changes_between_members_as_percent_of_their_mean_size": 5.9}, "CCSD(T) against ωB97M-V": {"on_each_member's_sign": {"agree": 4, "disagree": 0}, "on_each_pair's_order": {"agree": 6, "disagree": 0}, "mean_difference": 0.04, "mean_absolute_difference_as_percent_of_the_mean_size": 0.4, "mean_absolute_difference_in_changes_between_members_as_percent_of_their_mean_size": 4.8}}}, {"quantity": "the threshold at 0 K of dissociative attachment, with the electron on what remains, in eV", "methods_and_checks": ["A threshold is the least energy that an electron has to bring for the parts at rest, with no barrier or resonance calculated, and a negative one means that the step gives out energy. Single points in PySCF, in a triple-zeta basis with diffuse functions (quadruple zeta for CCSD(T)), on ωB97X-D3(BJ) structures, with a shared spin–orbit shift and, unless the value is vertical, zero-point energy. A member may never have been made. Each ion has the lowest form that any start reached. Other isomers weren't searched for, and may lie lower. Thresholds of attachment aren't checked against measurements."], "members": [{"member": "e⁻ + AsHF → AsF⁻ + H (X = H)", "ωB97M-V": 1.76, "PBE0-D3(BJ)": 1.75, "r²SCAN-D4": 1.8, "B2GP-PLYP-D3(BJ)": 1.76, "CCSD(T)": 1.78}, {"member": "e⁻ + AsF2 → AsF⁻ + F (X = F)", "ωB97M-V": 3.55, "PBE0-D3(BJ)": 3.5, "r²SCAN-D4": 3.63, "B2GP-PLYP-D3(BJ)": 3.59, "CCSD(T)": 3.56}, {"member": "e⁻ + AsFCl → AsF⁻ + Cl (X = Cl)", "ωB97M-V": 2.3, "PBE0-D3(BJ)": 2.37, "r²SCAN-D4": 2.42, "B2GP-PLYP-D3(BJ)": 2.29, "CCSD(T)": 2.23}, {"member": "e⁻ + AsFBr → AsF⁻ + Br (X = Br)", "ωB97M-V": 1.64, "PBE0-D3(BJ)": 1.84, "r²SCAN-D4": 1.9, "B2GP-PLYP-D3(BJ)": 1.75, "CCSD(T)": 1.65}], "agreement": {"margin": 0.05, "all methods": {"on_each_member's_sign": {"agree": 4, "disagree": 0}, "on_each_pair's_order": {"agree": 5, "disagree": 1}}, "PBE0-D3(BJ) against ωB97M-V": {"on_each_member's_sign": {"agree": 4, "disagree": 0}, "on_each_pair's_order": {"agree": 5, "disagree": 1}, "mean_difference": 0.0525, "mean_absolute_difference_as_percent_of_the_mean_size": 3.6, "mean_absolute_difference_in_changes_between_members_as_percent_of_their_mean_size": 13.2}, "r²SCAN-D4 against ωB97M-V": {"on_each_member's_sign": {"agree": 4, "disagree": 0}, "on_each_pair's_order": {"agree": 5, "disagree": 1}, "mean_difference": 0.125, "mean_absolute_difference_as_percent_of_the_mean_size": 5.4, "mean_absolute_difference_in_changes_between_members_as_percent_of_their_mean_size": 11.2}, "B2GP-PLYP-D3(BJ) against ωB97M-V": {"on_each_member's_sign": {"agree": 4, "disagree": 0}, "on_each_pair's_order": {"agree": 5, "disagree": 0, "too_close_to_tell": 1}, "mean_difference": 0.035, "mean_absolute_difference_as_percent_of_the_mean_size": 1.7, "mean_absolute_difference_in_changes_between_members_as_percent_of_their_mean_size": 6.4}, "CCSD(T) against ωB97M-V": {"on_each_member's_sign": {"agree": 4, "disagree": 0}, "on_each_pair's_order": {"agree": 6, "disagree": 0}, "mean_difference": -0.0075, "mean_absolute_difference_as_percent_of_the_mean_size": 1.2, "mean_absolute_difference_in_changes_between_members_as_percent_of_their_mean_size": 4.3}}}]}